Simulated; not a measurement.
{"formula": "AuF3", "space_group": "P6_122", "property": "band gap", "method": {"name": "HSE06, without phonons or spin–orbit coupling, but for the values that name the coupling", "program": "dft", "known_error": "In our one test on a compound with trivalent Cu, Ag or Au, the mixed-valent AgO, HSE06's gap was a few tenths of an eV narrower than the measured one, though it often overstates other metals' gaps between d levels."}, "notes": ["If this gap lies between the filled and the empty d levels of Au, excitations within that shell can absorb light far below it.", "The change that spin–orbit coupling makes to the gap is from HSE06 made self-consistent with it."], "structure": {"cell": {"a": 4.981, "c": 16.574}, "sites": [["Au", "6b", 0.235, 0.47, 0.25], ["F", "6a", 0.1426, 0, 0], ["F", "12c", 0.2214, 0.5414, 0.6623]], "relaxed_in": "r²SCAN+rVV10", "starting_structure": "a calculated one from the Materials Project"}, "values": {"band_gap_eV": 3.54, "gap_type": "indirect", "valence_top_at": "Γ", "conduction_bottom_at": "M", "least_direct_gap_eV": 3.62, "least_direct_gap_at": "M", "band_gap_with_spin_orbit_eV": 3.47, "gap_type_with_spin_orbit": "indirect, but nearly direct", "least_direct_gap_with_spin_orbit_eV": 3.49}, "ground_state": {"method": "r²SCAN+rVV10", "program": "dft", "energy_above_hull_meV_per_atom": 0, "band_gap_eV": 2.05, "band_gap_with_spin_orbit_eV": 1.92, "magnetic_order": "none"}, "notes_on_the_results": {"notes": ["In hindsight, the test on AgO probably shows no error of HSE06's."]}, "run_times": {"this_property": ["HSE06 single point with band energies, 2 runs (24 atoms): 37 s (16 k-points, bands at 2 k-points) and 87 s (50 k-points, bands at 5 k-points) on 16 vCPUs (AMD EPYC).", "HSE06+SOC single point with band energies (24 atoms, 16 k-points, bands at 2 k-points): 3.5 min on 32 vCPUs (AMD EPYC).", "Together these used 2.4 vCPU-hours."]}}